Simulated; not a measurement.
{"formula": "Sb2Se2S", "space_group": "R-3m", "property": "barrier to an ion's migration", "of": {"ion": "Sb", "charge": 3, "mechanism": "vacancy", "path": "the easiest"}, "method": {"name": "r²SCAN+rVV10 in a supercell, on paths from nudged elastic bands in the learned potential PET-MAD", "program": "The DFT code, with UPET 0.3.1 and ASE 3.30 for the paths", "known_error": ""}, "notes": ["The barrier is the least energy, above the lowest form of one isolated vacancy, at which the hops that were found join into an endless path. The energy to make the vacancy, its binding to other defects, and zero-point motion are left out.", "The potential's own figures come from structures that the learned potential PET-MAD relaxed and DFT didn't. The potential was trained on r²SCAN, and has no notion of charge.", "The search follows a limited number of forms and hops, and can miss a lower path.", "Fixed settings of the search for hops, unless a run says otherwise: BFGS relaxes the defect's forms to 0.015 eV/Å or for 150 steps, whichever comes first. Each hop is first relaxed halfway along, in up to 5 of the roomiest ways past the atoms in between. Only hops that may bear on a barrier, and a few more, get a band, by one of those ways. Another way gets one only if its middle lies below that band's top, so a lower way can be missed. A band starts with 5 to 9 images between its ends, and has springs of 1 eV/Å² and the improved tangent. FIRE moves it to 0.3 eV/Å or for 25 steps, and then, with its top image climbing and looser limits for the others, to 0.04 eV/Å or for 80 steps. A band that passes a resting place is split there. A top image that hasn't settled is then moved on its own, by BFGS. A hop is given up if its ends relax to other places, if over 0.12 eV/Å is left on its top image, or if an atom jumps over 2.2 Å between images. In a larger cell BFGS relaxes each form and saddle to 0.01 eV/Å or for 110 steps, with a saddle kept from moving along its unstable mode, or along its band if none is found. It counts as lost there if its fastest atom's distance to one of its 4 nearest neighbours changes by over 0.3 Å. Any band still running 120 minutes into the search is stopped, and so is any relaxation at 180 minutes.", "Fixed settings of the denser bands in PET-MAD: up to 12 hops that still have no saddle, and may decide the easiest path or the barrier that was asked for, get such bands from two starts, and keep the lower. Those have 7 to 35 images between their ends, whatever number the run has set, and springs of 5 eV/Å². FIRE moves them whole for up to 250 steps, and only then do their top images climb, by BFGS. They are given up 220 minutes into the search, and in this potential the search's other two limits on time are 180 minutes longer than usual.", "Fixed settings of DFT's correction of a hop: it takes up to 10 quasi-Newton steps, which start from the potential's force constants and move no atom over 0.2 Å. They end once the next is predicted to change the energy by under 0.02 eV, or 0.06 after the last that is allowed, and that change is added. A saddle whose first forces reach 0.15 eV/Å (rms) is also tested by a step off it, if any step is left.", "The values leave out spin–orbit coupling.", "The remaining notes are on the crystal's structure and ground state.", "With spin–orbit coupling a gap in r²SCAN+rVV10 is usually too narrow, so it needn't be nearer the real one than the gap without."], "caution": "Some of these results are doubtful; see the notes after them.", "structure": {"cell": {"a": 3.984, "c": 28.56}, "sites": [["Sb", "6c", 0, 0, 0.395], ["Se", "6c", 0, 0, 0.2169], ["S", "3a", 0, 0, 0]], "relaxed_in": "r²SCAN+rVV10", "starting_structure": "a calculated one from the Alexandria database"}, "values": {"barrier_eV": 0.85, "path_crosses_the_crystal": "in the ab plane", "hops_calculated_in_DFT": [{"between": "two Sb sites", "length_Å": 3.98, "direction": "along a", "saddle_above_the_lowest_form_eV": 0.85}], "neighbours_of_the_moving_ion": {"at_the_limiting_saddle": "3 Se at 2.59 to 2.98 Å and 1 S at 2.94 Å", "nearest_other_atom_there": "Se at 3.16 Å", "nearest_Se_there_had_they_not_moved": "2.08 to 3.84 Å", "nearest_Se_when_it_is_on_its_lattice_site": "3 at 2.78 Å"}, "by_the_learned_potential_alone": {"barrier_without_size_correction_eV": 1.15, "energies_along_the_limiting_hop_without_size_correction_eV": [0.0, 0.0, 0.01, 0.07, 0.19, 0.4, 0.7, 1.03, 1.14, 1.12, 1.12, 1.12, 1.13, 1.13, 1.13, 1.13, 1.12, 1.12, 1.15, 1.05, 0.73, 0.42, 0.21, 0.08, 0.01, 0.0, 0.0], "limiting_hop_bows_by_Å": 0.5}}, "ground_state": {"method": "r²SCAN+rVV10", "program": "dft", "energy_above_hull_meV_per_atom": 24, "magnetic_order": "none"}, "notes_on_the_results": {"notes": ["The supercell has 80 atoms and repeats every 13.2 Å, with the crystal's lattice held. The vacancy is made by removing Sb³⁺, against a uniform background charge, so no polaron goes with it. The crystal's gap is too narrow to tell whether the vacancy keeps that charge, or passes some of it to the bands.", "The barrier isn't corrected for the strain between the defect and its periodic copies, which is often worth 0.1 eV. The potential's correction, from a cell of 320 atoms (20.7 Å), wasn't applied, since the potential misses r²SCAN+rVV10's energy for a form or saddle here by over 0.2 eV. The potential's own barrier is about the same in both cells, at 1.15 and 1.14 eV. By a sum over point charges, the charge's interaction with its copies makes the barrier too high by about 0.6 eV divided by the static permittivity, which wasn't calculated.", "On the potential's vacancy and saddle, r²SCAN+rVV10 found forces of 0.10 eV/Å (rms). Relaxing them in r²SCAN+rVV10 moved atoms by up to 0.14 Å. That took 1 step for the vacancy and 2 steps for the saddle.", "Of 4 candidate hops, the potential has a finished band for 3. With no correction for the cell's size, it has the limiting hop's top at 1.15 eV. The lowest hops that this calculation left to the potential are one of 4.21 Å, with its top at 1.64 eV; one of 6.00 Å along c, at 1.64 eV. Those with no finished band include one of 5.79 Å, whose roughly relaxed middle lies at 2.80 eV.", "Joining hops into one network in all three directions takes 1.36 eV, by a calculation that rests partly on structures which only the potential relaxed.", "To the potential this lattice is squeezed, with a mean pressure of 0.9 GPa, which can shift its own values.", "In the supercell the potential has 1.15 eV for the saddle that limits its own easiest path, and on the same structures, with no atom moved, a second potential, PET-OMat, has 1.18 eV.", "The remaining notes are on the crystal's structure and ground state.", "Learned potentials relaxed some other structures of this formula and put them higher, and DFT didn't calculate them, so one may still be lower.", "In r²SCAN+rVV10, a gap as narrow as this crystal's is often half the real one, or less."]}, "run_times": {"this_property": ["The learned potential PET-MAD, relaxations and nudged elastic bands for a vacancy's hops, then single points of the smaller cell in PET-OMat (79 atoms, at least 3 paths, minima and saddles relaxed again with 319 atoms): 21 min on 16 vCPUs (AMD EPYC).", "The learned potential PET-MAD, finite-difference Hessian to precondition DFT's steps, 2 runs (79 atoms): 62 to 65 s each on 4 vCPUs (AMD EPYC).", "r²SCAN+rVV10 single point, 5 runs (79 atoms, 4 k-points, charged cell): 26 to 42 s each on 16 vCPUs (AMD EPYC), summing to 2.7 min.", "Together these used 6.5 vCPU-hours."]}}